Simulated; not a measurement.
{"formula": "La2PtAuGe4", "space_group": "Amm2", "property": "plasma frequency and Fermi velocity", "method": {"name": "r²SCAN", "program": "The DFT code and BoltzTraP2 26.3.1", "known_error": "In our tests on 28 metals, its plasma frequencies missed the measured ones by 13% in the median and were mostly too high, most of all in the magnets Fe and FeSn, at 1.7 and 2.6 times the measured."}, "notes": ["BoltzTraP2 interpolated the bands from 1368 irreducible k-points. The sums over the Fermi surface are at 300 K, without spin–orbit coupling. The plasma frequency is Drude's, unscreened. All electrons are taken to have one mean free path λ, which isn't calculated. Correlations that make electrons heavier are left out."], "values": {"plasma_frequency_eV": 3.36, "rms_fermi_velocity_1e5_m_per_s": 5.17, "resistivity_times_mean_free_path_1e-16_ohm_m2": 24.9, "lowest_plasma_frequency_eV": 2.5, "highest_plasma_frequency_eV": 4.09, "resistivity_times_mean_free_path_along_best_axis_1e-16_ohm_m2": 19.0, "resistivity_times_mean_free_path_along_worst_axis_1e-16_ohm_m2": 34.7}, "structure": {"cell": {"a": 4.464, "b": 4.458, "c": 17.469}, "sites": [["La", "2a", 0, 0, 0], ["La", "2b", 0.5, 0, 0.2138], ["Pt", "2a", 0, 0, 0.7888], ["Au", "2b", 0.5, 0, 0.4353], ["Ge", "2a", 0, 0, 0.3555], ["Ge", "2a", 0, 0, 0.647], ["Ge", "2b", 0.5, 0, 0.5784], ["Ge", "2b", 0.5, 0, 0.8558]], "relaxed_in": "r²SCAN", "starting_structure": "a calculated one from the Open Quantum Materials Database"}, "ground_state": {"method": "r²SCAN", "program": "dft", "energy_above_hull_meV_per_atom": 11, "magnetic_order": "none"}, "notes_on_the_results": {"notes": ["The plasma frequency is 4.09 eV along b, 3.31 along a and 2.50 along c, with a root mean square of 3.36. On their own k-mesh, these sums have 0.35 states per eV and atom at the Fermi level.", "The resistivity times λ is 19.0 × 10⁻¹⁶ Ω m² along b, 25.5 along a and 34.7 along c, with a harmonic mean of 24.9."]}, "run_times": {"this_property": ["r²SCAN single point with band energies (8 atoms, 280 k-points, bands at 112 k-points): 36 s on 4 vCPUs (AMD EPYC).", "r²SCAN single point with band energies, 6 runs (8 atoms, 280 k-points): from 14 s (bands at 216 k-points) to 42 s (bands at 1,368 k-points) on 16 vCPUs (AMD EPYC), summing to 2.6 min.", "BoltzTraP2, band interpolation and Boltzmann transport, 4 runs (8 atoms, 5 bands): from 4 s (112 irreducible k-points) to 11 s (1,368 irreducible k-points) on 4 vCPUs (AMD EPYC), summing to 25 s.", "Together these used 45 vCPU-minutes."]}}